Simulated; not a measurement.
{"formula": "ZrCoGa2", "space_group": "I4mm", "property": "magnetic ground state among collinear orders", "method": {"name": "r²SCAN", "program": "dft", "known_error": "On metals of V to Ni other than oxides and halides in our tests, it told rightly whether a magnet has a net moment or is an antiferromagnet in 82 of 96, made strong magnets' net moments 14% too large on average, and gave moments to 13 of 22 that have no magnetic order. Its competing phases and elements may have used any of our builds. Put on one zero, their energies agreed within 0.13 meV per atom in nine of ten, but about one magnetic run in fifty ended in another state."}, "notes": ["The moments are spins alone, and a site's is that within a sphere whose radius is about 0.4 of its atom's shortest bond.", "A label such as Co1 counts that element's sites, in the structure's order.", "Plain r²SCAN's moments in the antiferromagnetic metals that we tested were about right where the measured ones are large, but 1 to 2 μB too high where those are about 2 μB or less. Plain r²SCAN also gives moments, small or large, to many metals that have no magnetic order."], "caution": "Some of these results are doubtful; see the notes after them.", "values": {"magnetic_order": "antiferromagnetic", "kind_of_order_is_decided_in_this_method": false, "net_moment_μB_per_formula_unit": 0.0, "site_moments_μB": {"Co1": [0.46, -0.46], "Co3": [0.25, -0.25]}, "list_of_orders": [{"order": "the ground state's order (spins opposed in all of the Co1–Co3 pairs at 3.55 Å and all of the Co1–Co1 pairs at 4.04 Å)", "energy_meV_per_magnetic_atom": -0.6}, {"order": "spins opposed in all of the Co1–Co1 pairs at 4.04 Å (0.4 μB on only 1/5 of the Co)", "energy_meV_per_magnetic_atom": -0.5}, {"order": "spins opposed in all of the Co2–Co2 pairs at 3.98 Å (0.4 μB on only 2/5 of the Co)", "energy_meV_per_magnetic_atom": -0.3}, {"order": "no moments", "energy_meV_per_magnetic_atom": 0}]}, "structure": {"cell": {"a": 12.24, "c": 8.085}, "sites": [["Zr", "2a", 0, 0, 0], ["Zr", "2a", 0, 0, 0.4609], ["Zr", "8c", 0.201, 0.201, 0.5817], ["Zr", "8d", 0.2811, 0, 0.0691], ["Co", "4b", 0, 0.5, 0.3404], ["Co", "8c", 0.1626, 0.1626, 0.9253], ["Co", "8d", 0.2165, 0, 0.4317], ["Ga", "8c", 0.1329, 0.1329, 0.2378], ["Ga", "8d", 0.1619, 0, 0.7438], ["Ga", "8d", 0.3836, 0, 0.5928], ["Ga", "16e", 0.1391, 0.3521, 0.3329]], "relaxed_in": "r²SCAN", "starting_structure": "a calculated one from the Materials Project"}, "ground_state": {"method": "r²SCAN", "program": "dft", "energy_above_hull_meV_per_atom": 0}, "notes_on_the_results": {"notes": ["By their coarse meshes of k-points, the list's energies can be several meV off.", "The magnetic order is undecided, since the lowest states are too close to rank with confidence. The values are for one of them. Spins are opposed in all of the Co1–Co3 pairs at 3.55 Å and in all of the Co3–Co3 pairs at 3.75 Å. DFT often gives a metal weak moments that the real one lacks, so this one's may not be real.", "This is the lowest state found from 22 collinear starts. The list's distances and energies, per magnetic atom, are from rougher runs with fewer k-points, on the structure relaxed from parallel spins. With the full k-points, and relaxed only where that promised a gain, this state lies 0.7 meV per magnetic atom below the state without moments. Relaxing this order promised next to no gain, so its structure is the one to which the parallel start relaxed. The atoms that count as magnetic here are 3/5 of the Co."]}}